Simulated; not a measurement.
{"film": "amorphous MgSiO₃", "guest": "Ni", "method": "Plane-wave PAW DFT in our DFT code, at Γ, in fixed periodic cells with one added atom of the guest. Many starts were proposed by a learned potential, and r²SCAN found every structure here, with a cutoff of 330 eV, coarse grids and a held total spin. Energies are single points at those structures, with a free spin and the program's search for lower electronic states, in r²SCAN, r²SCAN+rVV10 and PBEsol at 570 eV, and in HSE06 and DD-PBE0 at 510 eV. (The cutoffs are smooth, and the program's warnings quote their upper ends, 10% higher.) Another method may prefer another site, spin or path than r²SCAN's. DD-PBE0 is PBE0 with 1/ε∞ of exact exchange, here 0.4. A full shell with a wide gap was tested for a magnetic state only in r²SCAN. There is no spin–orbit coupling, and no thermal or zero-point term. A cell's highest filled and lowest empty Kohn–Sham levels are given where they lie at the guest, shifted for its images, which can put them outside the gap.", "cells": "The film is modelled by 5 periodic cells, with no surface, which were chosen from 8 for a low energy and a wide gap. They were quenched from the melt, with springs to keep hot anions from pairing: 5 by the learned potential NEP89, under 1 GPa, at a median of about 9 K/ps. The learned potential PET-MAD-S 1.6 then annealed each briefly and kept whichever of 210 or more local disturbances lowered it, and r²SCAN+rVV10 relaxed it to zero stress. This record uses 2 of them.", "check_against_measurements": "We found no measured energy of solution or charge level to check these against. Ten ions' bonds in silica, two silicate glasses and As₂Se₃ were a mean of 3.7% from those in X-ray absorption, and mostly too long, which missed our mark of 3%. The measured ions have compensating charges nearby, which these lack, and six are in a glass of another composition.", "known_errors": "Cells scatter by a median 0.14 eV, and in 10 trials another seed's first search moved the stablest energy by a mean of 0.15 eV (each about 6% of a typical one), and at worst by 0.65 eV. In cells four times as large, 9 energies at charge +1 moved by a mean of 0.02 eV (about 1%), 16 at +2 by 0.10 eV (2%), and 10 at higher charges by 0.25 eV (5%), and at worst by 0.53 eV. About a tenth of charged sites have a potential that is centred away from the guest, and can be further off. VASP's r²SCAN, at the same structures, differed from 21 energies of solution by a mean of 0.04 eV (1.5%). A search twice as hard found a site over 0.1 eV lower for 16 of 81 charges, and ended that much higher for 3. Real films have rarer and deeper sites, and other defects, than a few small cells do, and their density may differ.", "film_alone": {"atoms_in_a_cell": {"Mg": 22, "O": 66, "Si": 22}, "density_g_per_cm3": 2.81, "r²SCAN_permittivity_at_Γ_as_a_median_of_three_cells": {"static": 7.14, "optical": 2.53}, "gap_at_Γ_eV": {"r²SCAN": 4.49, "r²SCAN+rVV10": 4.39, "PBEsol": 3.8, "HSE06": 5.57, "DD-PBE0": 7.84}}, "definitions": "An energy of solution is that of moving one atom from its own crystal (ferromagnetic fcc Ni, relaxed in each semilocal method on a dense mesh), or from the vacuum, to the lowest site found in a cell. Any electrons go to or from the middle of that method's gap. A real contact sets another Fermi level, and each eV higher adds the charge × 1 eV, so a negative energy needn't mean that the metal dissolves. A charge is the whole cell's, and needn't be the guest's oxidation state. Its images are corrected by Kumagai and Oba's scheme. Charges from −1 to +3 were tried. A learned potential relaxed over 100 starts in a cell, in its voids and its bonds, and at each charge r²SCAN relaxed the lowest few and some others. In cell 1 r²SCAN also started from low sites found there for Mn, Pt, Ir and Cr. In cell 2 r²SCAN also started from low sites found there for Mg, Zn and Li. The guest replaces no atom, so a slow reaction with the film could end lower. A charge has values only if r²SCAN leaves no loose electron, hole or spin in the film in at least half of the cells, though the film's own bonds may take up or give a pair of electrons. A level under 0 or over the gap lies in a band. Two of the film's atoms count as bonded up to 0.33 Å over their covalent radii's sum, unless both are Si, Ge, B or P and they share two or more N, O or C neighbours. A bond is listed as broken or made only if their distance also changes by over 0.5 Å, and a metal's contacts with metals, Si or Ge aren't listed.", "stablest_charge_at_mid-gap": {"r²SCAN": "+2", "r²SCAN+rVV10": "+2", "PBEsol": "+1", "HSE06": "+2", "DD-PBE0": "+2"}, "its_mean_energy_of_solution_eV": {"from_its_crystal": {"r²SCAN": 1.08, "r²SCAN+rVV10": 0.95, "PBEsol": 1.73}, "from_the_free_atom": {"r²SCAN": -3.51, "r²SCAN+rVV10": -3.89, "PBEsol": -3.73, "HSE06": -3.64, "DD-PBE0": -4.09}}, "references'_moments_μB": {"the_free_atom": 2.0, "an_atom_of_its_crystal": {"r²SCAN": 0.7, "r²SCAN+rVV10": 0.7, "PBEsol": 0.6}}, "mean_charge_levels_over_the_valence_edge_eV": {"r²SCAN": {"+3/+2": -0.79, "+2/+1": 2.45, "+1/−1": 3.29}, "r²SCAN+rVV10": {"+3/+2": -0.78, "+2/+1": 2.45, "+1/−1": 3.27}, "PBEsol": {"+3/+2": -0.54, "+2/+1": 1.81, "+1/0": 2.53, "0/−1": 3.19}, "HSE06": {"+3/+2": -0.51, "+2/+1": 3.32, "+1/−1": 4.27}, "DD-PBE0": {"+3/+2": 0.34, "+2/+1": 4.99, "+1/−1": 5.75}}, "methods_agree_on": {"the_stablest_charge": false, "the_sign_from_its_crystal": true, "the_sign_from_the_free_atom": true}, "by_charge": {"−1": {"mean_from_its_crystal_eV": {"r²SCAN": 3.38, "r²SCAN+rVV10": 3.35, "PBEsol": 3.66}, "mean_from_the_free_atom_eV": {"r²SCAN": -1.21, "r²SCAN+rVV10": -1.49, "PBEsol": -1.8, "HSE06": -0.14, "DD-PBE0": 0.64}, "r²SCAN_lowest_sites": {"cell 1": {"from_its_crystal_eV": 3.64, "charge_correction_in_that_eV": 0.24, "film's_bonds_changed": {"broken": {"Mg–O": 2, "Si–O": 1}, "made": {"Mg–O": 3}}, "neighbours_Å": "O 2.02, O 2.08, Si 2.23", "guest's_Bader_charge_e": 0.24, "cell's_moment_μB": 1.0, "guest's_Hirshfeld_moment_μB": 0.88, "highest_filled_level": {"over_the_film's_valence_edge_eV": 3.11, "share_on_the_guest": 0.9}, "lowest_empty_level": {"over_the_film's_valence_edge_eV": 4.88, "share_on_the_guest": 0.75}}, "cell 2": {"from_its_crystal_eV": 3.13, "charge_correction_in_that_eV": 0.23, "film's_bonds_changed": {"broken": {"Mg–O": 13, "Si–O": 1}, "made": {"Mg–O": 15}}, "neighbours_Å": "O 1.94, O 1.97, Si 2.14", "guest's_Bader_charge_e": 0.27, "cell's_moment_μB": 1.0, "guest's_Hirshfeld_moment_μB": 0.92, "highest_filled_level": {"over_the_film's_valence_edge_eV": 3.05, "share_on_the_guest": 0.85}, "lowest_empty_level": {"over_the_film's_valence_edge_eV": 4.73, "share_on_the_guest": 0.54}, "atoms_within_3.6_Å_of_the_guest_xyz": "O -0.62 1.83 0.10; O -1.11 -0.17 1.61; Si 1.45 -1.56 0.09; Si 0.43 2.86 -0.53; Mg -1.28 1.77 1.97; Si -2.22 -1.28 1.74; O 1.50 2.21 -1.59; O 2.75 -1.15 1.08; O 1.52 0.48 2.77; O 0.90 -3.05 0.78; O 0.62 -0.78 -3.14; O -1.82 -2.62 0.86; O 2.19 -2.08 -1.35; Si 2.14 -1.04 -2.63"}}}, "0": {"mean_from_its_crystal_eV": {"r²SCAN": 2.38, "r²SCAN+rVV10": 2.33, "PBEsol": 2.37}, "mean_from_the_free_atom_eV": {"r²SCAN": -2.21, "r²SCAN+rVV10": -2.52, "PBEsol": -3.09, "HSE06": -1.37, "DD-PBE0": -0.67}, "r²SCAN_lowest_sites": {"cell 1": {"from_its_crystal_eV": 2.31, "film's_bonds_changed": {"broken": {"Mg–O": 1}}, "neighbours_Å": "O 1.90, O 1.92, Mg 2.59, Mg 2.60", "guest's_Bader_charge_e": -0.04, "cell's_moment_μB": 0, "highest_filled_level": {"over_the_film's_valence_edge_eV": 2.91, "share_on_the_guest": 0.91}, "atoms_within_3.6_Å_of_the_guest_xyz": "O -1.45 -0.47 -1.13; O 1.66 0.45 0.86; Mg -1.16 2.27 0.46; Mg 0.31 -0.50 -2.54; Si 1.69 1.94 1.57; Mg 3.05 -0.48 -0.24; Si -2.48 0.68 -1.77; O 0.23 2.57 1.80; O 2.28 -0.65 -2.10; O -2.36 2.10 -1.04; O 0.77 -3.37 -0.51; O 0.97 -0.59 3.36"}, "cell 2": {"from_its_crystal_eV": 2.45, "film's_bonds_changed": {"broken": {"Mg–O": 8}, "made": {"Mg–O": 9}}, "neighbours_Å": "O 1.81, O 1.83, Mg 2.37, Mg 2.45", "guest's_Bader_charge_e": -0.08, "cell's_moment_μB": 0, "highest_filled_level": {"over_the_film's_valence_edge_eV": 2.45, "share_on_the_guest": 0.86}, "atoms_within_3.6_Å_of_the_guest_xyz": "O -0.83 1.55 -0.43; O 0.57 -1.61 0.65; Mg 1.00 -0.24 2.13; Mg -2.33 0.32 0.66; O -0.03 0.47 -2.69; Si -0.60 1.92 -2.02; O 0.75 -2.10 -1.87; Si 1.28 -2.67 -0.38; Si 1.10 -0.71 -2.71; Mg -1.26 -2.78 0.69; Mg -0.88 2.82 1.14; O -2.37 -1.45 1.60; O 2.51 -0.13 -2.13; O 0.00 1.69 2.99"}}}, "+1": {"mean_from_its_crystal_eV": {"r²SCAN+rVV10": 1.2, "PBEsol": 1.73}, "mean_from_the_free_atom_eV": {"r²SCAN": -3.3, "r²SCAN+rVV10": -3.64, "PBEsol": -3.73, "HSE06": -3.1, "DD-PBE0": -3.02}, "r²SCAN_lowest_sites": {"cell 1": {"from_its_crystal_eV": 1.31, "charge_correction_in_that_eV": 0.25, "film's_bonds_changed": {"broken": {"Mg–O": 1}, "made": {"Mg–O": 1}}, "neighbours_Å": "O 1.96, O 2.04, O 2.07", "guest's_Bader_charge_e": 0.69, "cell's_moment_μB": 1.0, "guest's_Hirshfeld_moment_μB": 0.98, "highest_filled_level": {"over_the_film's_valence_edge_eV": 1.97, "share_on_the_guest": 0.88}, "lowest_empty_level": {"over_the_film's_valence_edge_eV": 3.93, "share_on_the_guest": 0.6}}, "cell 2": {"charge_correction_in_that_eV": 0.19, "film's_bonds_changed": {"broken": {"Mg–O": 7}, "made": {"Mg–O": 6}}, "neighbours_Å": "O 1.94, O 2.00, O 2.00", "guest's_Bader_charge_e": 0.68, "cell's_moment_μB": 1.0, "guest's_Hirshfeld_moment_μB": 0.94, "highest_filled_level": {"over_the_film's_valence_edge_eV": 1.92, "share_on_the_guest": 0.88}}}}, "+2": {"mean_from_its_crystal_eV": {"r²SCAN": 1.08, "r²SCAN+rVV10": 0.95, "PBEsol": 1.82}, "mean_from_the_free_atom_eV": {"r²SCAN": -3.51, "r²SCAN+rVV10": -3.89, "PBEsol": -3.64, "HSE06": -3.64, "DD-PBE0": -4.09}, "r²SCAN_lowest_sites": {"cell 1": {"from_its_crystal_eV": 1.47, "charge_correction_in_that_eV": 0.88, "film's_bonds_changed": {"broken": {"Mg–O": 6}, "made": {"Mg–O": 7}}, "neighbours_Å": "O 1.94, O 1.95, O 2.02, O 2.10, O 2.10", "guest's_Bader_charge_e": 1.28, "cell's_moment_μB": 2.0, "guest's_Hirshfeld_moment_μB": 1.66, "highest_filled_level": {"over_the_film's_valence_edge_eV": -0.58, "share_on_the_guest": 0.7}, "lowest_empty_level": {"over_the_film's_valence_edge_eV": 2.26, "share_on_the_guest": 0.8}}, "cell 2": {"from_its_crystal_eV": 0.7, "charge_correction_in_that_eV": 0.53, "film's_bonds_changed": {"broken": {"Mg–O": 22, "Si–O": 1}, "made": {"Mg–O": 22, "Si–O": 1}}, "neighbours_Å": "O 1.83, O 1.88, O 1.89", "guest's_Bader_charge_e": 1.26, "cell's_moment_μB": 2.0, "guest's_Hirshfeld_moment_μB": 1.69, "highest_filled_level": {"over_the_film's_valence_edge_eV": -0.56, "share_on_the_guest": 0.6}, "lowest_empty_level": {"over_the_film's_valence_edge_eV": 1.71, "share_on_the_guest": 0.82}, "atoms_within_3.6_Å_of_the_guest_xyz": "O -0.02 0.64 1.72; O -0.22 1.24 -1.40; O -0.92 -1.49 -0.71; Si 1.42 0.39 2.44; Mg -1.87 -0.29 -2.14; O 1.91 -1.15 2.07; Si -1.17 -2.89 0.08; O 0.17 -0.97 -3.03; Si 0.72 2.37 -2.07; O -1.68 -2.43 1.56; O -3.15 1.28 -0.93; O 2.75 -0.23 -2.31"}}}, "+3": {"mean_from_its_crystal_eV": {"r²SCAN": 4.12, "r²SCAN+rVV10": 3.93, "PBEsol": 4.26}, "mean_from_the_free_atom_eV": {"r²SCAN": -0.48, "r²SCAN+rVV10": -0.92, "PBEsol": -1.19, "HSE06": -0.35, "DD-PBE0": -0.52}, "r²SCAN_lowest_sites": {"cell 1": {"from_its_crystal_eV": 4.66, "charge_correction_in_that_eV": 2.04, "film's_bonds_changed": {"broken": {"Mg–O": 6}, "made": {"Mg–O": 7}}, "neighbours_Å": "O 1.80, O 1.90, O 1.94, O 1.95, O 2.01", "guest's_Bader_charge_e": 1.43, "cell's_moment_μB": 1.0, "guest's_Hirshfeld_moment_μB": 0.89, "lowest_empty_level": {"over_the_film's_valence_edge_eV": -0.92, "share_on_the_guest": 0.48}, "atoms_within_3.6_Å_of_the_guest_xyz": "O 1.36 -0.59 1.03; O 0.80 1.72 0.12; O -0.73 -1.77 0.30; O 0.47 0.15 -1.89; O -1.91 0.12 -0.60; Si -2.21 -1.48 -0.42; Si -0.40 2.54 0.92; O -0.79 1.54 2.13; Mg -0.31 -0.44 2.87; Mg -0.41 2.01 -2.13; O -1.44 2.74 -0.36; Si 1.50 -0.83 -2.65; Si 2.68 0.13 1.75; Mg 2.30 -2.27 0.21; Si -0.41 -3.17 1.15; O 2.13 -2.02 -1.79; O -2.02 -2.28 -1.82; O -2.28 -0.52 2.69"}, "cell 2": {"from_its_crystal_eV": 3.58, "charge_correction_in_that_eV": 1.52, "film's_bonds_changed": {"broken": {"Mg–O": 23, "Si–O": 1}, "made": {"Mg–O": 22, "Si–O": 1}}, "neighbours_Å": "O 1.75, O 1.77, O 1.81", "guest's_Bader_charge_e": 1.49, "cell's_moment_μB": 3.0, "guest's_Hirshfeld_moment_μB": 1.94, "lowest_empty_level": {"over_the_film's_valence_edge_eV": -0.98, "share_on_the_guest": 0.69}}}}}, "doubts": ["Some of these results are doubtful; see the notes after them."], "notes_on_the_results": {"doubts": ["At charge 0 in cell 2, the film ends 0.36 eV lower in r²SCAN once the guest is taken out again, and that gain isn't counted.", "At charge +1 in cell 2, the film ends 0.34 eV lower in r²SCAN once the guest is taken out again, and that gain isn't counted.", "At charge +3 in cell 2, the program questions the state or energy in DD-PBE0 (changed_orbitals).", "At charge +3 in cell 2, the charge may only just stay at the guest, as it didn't in the search's first look, which can have been at another site."]}, "run_times": ["the guest's starting places, by geometry alone, 2 runs: 33 s each on 4 vCPUs (Intel Xeon).", "relaxations with a learned potential, and not DFT, 20 runs (111 atoms): 6 to 45 s each on one shared H100.", "relaxations at each charge, in r²SCAN at the searches' cutoff, in our DFT code, 2 runs (111 atoms): 199 to 212 s each on one H100.", "relaxations at each charge, in r²SCAN at the searches' cutoff, in our DFT code, 11 runs (111 atoms): 613 to 2,159 s each on 4 vCPUs (AMD EPYC 9755).", "single points in r²SCAN, then r²SCAN+rVV10, then PBEsol, with the search for lower states, in our DFT code, 12 runs (110 to 111 atoms): 44 to 350 s each on 8 vCPUs (AMD EPYC, AMD EPYC 9755).", "single points in HSE06, then DD-PBE0, with the search for lower states, in our DFT code, 2 runs (110 atoms): 12 s each on one H200.", "relaxations of the film with the guest taken out, in r²SCAN at the searches' cutoff, in our DFT code, 5 runs (110 atoms): 73 to 523 s each on 4 vCPUs (AMD EPYC, AMD EPYC 9755, Intel Xeon).", "single points in r²SCAN, with the search for lower states, in our DFT code, 5 runs (110 atoms): 63 to 175 s each on 8 vCPUs (AMD EPYC, AMD EPYC 9755).", "single points in HSE06, then DD-PBE0, with the search for lower states, in our DFT code, 10 runs (111 atoms): 29 to 60 s each on one H100.", "the free atom in r²SCAN, in our DFT code (1 atoms): 366 s on 8 vCPUs (AMD EPYC).", "the free atom in r²SCAN+rVV10, in our DFT code (1 atoms): 402 s on 8 vCPUs (AMD EPYC).", "the free atom in PBEsol, in our DFT code (1 atoms): 344 s on 8 vCPUs (AMD EPYC).", "the free atom in HSE06, in our DFT code (1 atoms): 171 s on 8 vCPUs (AMD EPYC).", "the free atom in DD-PBE0, in our DFT code (1 atoms): 133 s on 8 vCPUs (AMD EPYC 9755).", "the guest's own crystal, relaxed in r²SCAN, in our DFT code (1 atoms): 9 s on 8 vCPUs (AMD EPYC).", "the guest's own crystal, relaxed in r²SCAN+rVV10, in our DFT code (1 atoms): 8 s on 8 vCPUs (AMD EPYC).", "the guest's own crystal, relaxed in PBEsol, in our DFT code (1 atoms): 8 s on 8 vCPUs (AMD EPYC)."]}